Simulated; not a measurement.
{"formula": "Cr2RhIr", "space_group": "Cmmm", "property": "magnetic moments under pressure", "method": {"name": "r²SCAN, from cells of slightly less and more volume with the shape and atoms relaxed, at 0 K", "program": "dft", "known_error": "In our tests of r²SCAN on three strongly magnetic metals, the net moment's fall with pressure was within 12% of the measured one in two of them, but three times too small in YFe₂, and in 29 crystals whose d ln m/d ln V was 1 or more, another meta-GGA found no magnetic order in half, and typically differed by a factor of two in the rest."}, "notes": ["r²SCAN can give V, Cr or Mn moments that are too large, or that the real metal lacks, and may then make it far too soft. In one test, on ten metals in which a third or more of the atoms were of those elements and had at least 1 μB, three bulk moduli were 24 to 43% below the measured ones, and the rest within 18%.", "The values leave out spin–orbit coupling.", "The remaining notes are on the crystal's structure and ground state.", "r²SCAN puts the magnetic metals Cr, Fe and Co too low in energy beside many of their compounds, so one that has been made can seem unstable, most of all where that element is among its competing phases.", "r²SCAN can give a metal moments that are too large, or that the real one lacks, and can choose the wrong order.", "r²SCAN's large moments on Cr made several metals' volumes over 5% too large in our tests."], "values": {"log_moment_slope_with_log_volume": 1.3, "hydrostatic_bulk_modulus_GPa": 206}, "structure": {"cell": {"a": 5.439, "b": 7.368, "c": 2.718}, "sites": [["Cr", "4e", 0.25, 0.25, 0], ["Rh", "2c", 0.5, 0, 0.5], ["Ir", "2d", 0, 0, 0.5]], "relaxed_in": "r²SCAN", "starting_structure": "a calculated one from the Alexandria database"}, "ground_state": {"method": "r²SCAN", "program": "dft", "energy_above_hull_meV_per_atom": 9, "magnetic_order": "antiferromagnetic"}, "notes_on_the_results": {"notes": ["With 2% less and more volume (steps of 0.02 in ln V), and the shape and atoms relaxed, in the same magnetic order, the pressure changes by +4.31 and −3.93 GPa, which is a bulk modulus of 206 GPa. Each 1% of volume changes a by 0.34%, b by 0.32% and c by 0.33%.", "The integral of the spin density's size, which is 1.61 μB per atom, changes by −2.67% when squeezed and by +2.51% when stretched, so d ln m/d ln V is 1.30."]}, "run_times": {"this_property": ["r²SCAN relaxation in a fixed cell, 8 runs (8 atoms, 10×10×10 k-mesh, spin-polarised, 1 step): 15 to 58 s each on 16 vCPUs, summing to 4.5 min."]}}